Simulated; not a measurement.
{"formula": "BaSn3O4", "space_group": "P-62c", "property": "second-order optical susceptibility", "method": {"name": "r²SCAN perturbation theory to third order, for the electrons at low frequency with the ions held", "program": "The DFT code, with our own scripts for the figures over directions", "known_error": "In our tests on 17 crystals with gaps over 1.5 eV in r²SCAN, a main entry was typically 15% from the one measured with infrared light and at worst 3 times it, in NaNO₂, and small entries were far rougher."}, "notes": ["The response has local fields but no excitons, and keeps r²SCAN's own gap, which is about 2.2 eV on its k-mesh, though a mesh can miss the band edges.", "d is half of χ⁽²⁾, in Voigt's notation with x along a and z along c. Symmetry, and Kleinman's at low frequency, gives the entries that aren't listed, and all change sign in the inverted crystal.", "A powder's d is Kurtz and Perry's root mean square over orientations, which ignores phase matching. The largest d is a size, without its sign.", "Miller's ratio is the powder's d over the cube of the mean linear susceptibility.", "The values leave out spin–orbit coupling.", "The remaining notes are on the crystal's structure and ground state.", "The gap in r²SCAN is typically 20 to 30% too narrow, by our tests."], "values": {"powder_d_pm_per_V": 1.06, "largest_d_with_pump_and_harmonic_polarised_alike_pm_per_V": 1.54, "light_polarised_for_that_d": "along a", "d_pm_per_V": {"d11": -1.54}, "refractive_indices_for_light_polarised": {"across c": 2.32, "along c": 2.394}, "miller_ratio_pm_per_V": 0.012}, "structure": {"cell": {"a": 7.706, "c": 6.069}, "sites": [["Ba", "2c", "1/3", "2/3", 0.25], ["Sn", "6h", 0.3464, 0.162, 0.25], ["O", "2d", "2/3", "1/3", 0.25], ["O", "6g", 0.3832, 0, 0]], "relaxed_in": "r²SCAN", "starting_structure": "a calculated one, made by putting other elements into a structure from the Materials Project or the Crystallography Open Database and relaxing it with the learned potential PET-OMat"}, "ground_state": {"method": "r²SCAN", "program": "dft", "energy_above_hull_meV_per_atom": 33, "magnetic_order": "none"}, "run_times": {"this_property": ["r²SCAN DFPT Raman tensors and χ⁽²⁾ with their ground state (16 atoms, 36 k-points, further k-points of its own for the field's response): 4.0 min on 16 vCPUs (AMD EPYC)."]}}